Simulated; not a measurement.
{"formula": "Pb5Zr4TiO15", "space_group": "Cm", "property": "point defect", "of": {"defect": "N on O's site", "site": ["O", "2a", 0.4, 0, 0.421]}, "method": {"name": "r²SCAN supercell at one k-point, searched from several starting structures in PBEsol, corrected for its size, and set against HSE06's band edges", "program": "VASP 6.6.1, with our DFT code for the band edges and the permittivity, and pydefect 0.10.1 for the correction", "known_error": "Twenty-four acceptors' levels were 0.26 eV from measured ones on average, and mostly too deep; formation energies were 0.5 eV off for Schottky and Frenkel pairs, nearly all in halides, and a like calculation of neutral oxygen vacancies was 0.8 eV off."}, "notes": ["N₂ and O₂ are taken as no richer than at 1000 K and 1 bar, and all else is at 0 K.", "The remaining notes are on the crystal's structure and ground state.", "In a wide-gap oxide of Ti, V, Nb, Ta, Mo or W, the gap in r²SCAN is typically 0 to 15% below the measured edge of absorption, by our tests.", "With spin–orbit coupling a gap in r²SCAN is usually too narrow, so it needn't be nearer the real one than the gap without."], "caution": "Some of these results are doubtful; see the notes after them.", "structure": {"cell": {"a": 5.959, "b": 5.865, "c": 20.567, "beta": 90.74}, "sites": [["Pb", "2a", 0, 0, 0], ["Pb", "2a", 0.0004, 0, 0.204], ["Pb", "2a", -0.0019, 0, 0.7963], ["Pb", "2a", -0.0017, 0, 0.408], ["Pb", "2a", 0.9945, 0, 0.5936], ["Zr", "2a", 0.4425, 0, 0.704], ["Zr", "2a", 0.4457, 0, 0.315], ["Zr", "2a", 0.4443, 0, 0.9077], ["Zr", "2a", 0.4455, 0, 0.1115], ["Ti", "2a", 0.468, 0, 0.5099], ["O", "2a", 0.3956, 0, 0.6049], ["O", "2a", 0.4003, 0, 0.0126], ["O", "2a", 0.4, 0, 0.421], ["O", "2a", 0.3993, 0, 0.8088], ["O", "2a", 0.402, 0, 0.2165], ["O", "4b", 0.1554, 0.2525, 0.5147], ["O", "4b", 0.1613, 0.2368, 0.7122], ["O", "4b", 0.1637, 0.2364, 0.1196], ["O", "4b", 0.1655, 0.2375, 0.3231], ["O", "4b", 0.1624, 0.2363, 0.9157]], "relaxed_in": "r²SCAN", "starting_structure": "a calculated one from the Materials Project"}, "values": {"host_band_gap_eV": 3.99, "stable_charges": null, "transition_levels": [{"charges": "+3/+2", "above_valence_band_eV": 1.17, "below_conduction_band_eV": 2.82}, {"charges": "+2/+1", "above_valence_band_eV": null, "below_conduction_band_eV": null}, {"charges": "+1/0", "above_valence_band_eV": null, "below_conduction_band_eV": null}, {"charges": "0/-1", "above_valence_band_eV": 1.24, "below_conduction_band_eV": 2.75}], "formation_energy_with_fermi_level_at_valence_band_top_eV": {"+3": -0.01, "+2": 1.17, "+1": null, "0": 3.59, "-1": 4.84}, "formation_energy_with_fermi_level_in_mid_gap_eV": 2.84, "growth_for_these_energies": {"favours_the_defect": "most", "chemical_potentials_from_elements_at_0_K_eV": {"N": -1.03, "O": -2.5}, "in_equilibrium_with": ["the phases into which the crystal would decompose, in its place", "N₂ gas at 1000 K and 1 bar", "elemental Pb", "solid PbO from the Materials Project"]}, "unpaired_electrons": {"+3": 2, "+2": 1, "+1": 0, "0": 1, "-1": 0}, "capture_of_a_carrier": {"charge_before": 0, "captures": "electron", "zero_phonon_line_eV": 2.75, "relaxation_energy_eV": 1.01, "mean_phonon_energy_meV": 55, "huang_rhys_factor": null, "classical_barrier_to_nonradiative_capture_eV": 0.76, "emission_peak_if_radiative_eV": 1.74, "emission_width_at_300_K_eV": 0.63}}, "ground_state": {"method": "r²SCAN", "program": "our DFT code", "energy_above_hull_meV_per_atom": 34, "magnetic_order": "none"}, "notes_on_the_results": {"notes": ["Charges from +3 to −1 were calculated, in a supercell of 125 atoms whose images lie 9.3 Å apart. There, at one mean-value k-point, away from Γ, VASP relaxed 20 defect structures with PBEsol, and then, with r²SCAN, the best at each charge that the defect held. A relaxation stops, often at its first step in the second functional, once it is predicted to gain under 4 meV more in the first or 8 meV in the second, and that gain is counted. One that runs out of steps may have up to 50 meV left. The size correction (after Kumagai and Oba) uses a static permittivity of 22 to 62 by axis. Of three sites it is on the one that is lowest at a charge of −1, by 0.06 and 0.17 eV in PBEsol. Its other charges were started only there, and on another site its levels may differ. Of the ten sites that O has, only three were calculated.", "Aligned by the mean electrostatic potential, HSE06's valence-band top lies 0.44 eV below r²SCAN's, and its conduction-band bottom 0.24 eV above r²SCAN's, whose gap is 3.31 eV with the supercell's settings. These values leave out spin–orbit coupling, which narrows the ground state's gap by 0.20 eV. Unless it is said below, a deep level stays put while those edges move, so its depth changes by that edge's shift.", "At a charge of −1, it has 1 Ti at 1.87 Å and 1 Zr at 2.17 Å, where O had 1 Ti at 1.87 Å and 1 Zr at 2.20 Å. At a charge of 0, with one unpaired electron and 66% of the atoms' spin on one N, it has 1 Ti at 1.97 Å and 1 Zr at 2.26 Å, where O had 1 Ti at 1.87 Å and 1 Zr at 2.20 Å. At a charge of +2, with one unpaired electron and 83% of the atoms' spin on one N and one O, it has 1 O at 1.37 Å and 1 Zr at 2.24 Å, where O had 1 Ti at 1.87 Å and 1 Zr at 2.20 Å (of which 1 Ti is now 2.08 Å away), and one O atom has moved 1.5 Å towards the defect's site. At a charge of +3, with two unpaired electrons and 86% of the atoms' spin on one N and one O, it has 1 O at 1.27 Å, where O had 1 Ti at 1.87 Å and 1 Zr at 2.20 Å (of which 1 Zr is now 2.43 Å away and 1 Ti is now 2.17 Å away), and lies 0.3 Å off the site, and one O atom has moved 1.4 Å towards the defect's site.", "These energies put the crystal 34 meV per atom above its competing phases of other formulas, so it is taken as level with them, which narrows the chemical potentials' range or fixes them.", "At a charge of 0 the defect can capture an electron from the conduction-band bottom, which frees 2.75 eV. The atoms then move, by 6.5 amu^½ Å in mass-weighted distance, and give 1.01 eV to phonons, so the emission peaks at 1.74 eV. Of that relaxation, 0.19 eV is the correction for the cell's size, mostly for the ions' polarisation beyond it. The motion and its forces are only those within the cell. By the forces that set off that motion, the phonons' mean energy is 55 meV, and so the Huang–Rhys factor is 18. That makes the band 0.56 eV wide at half its height in the cold, and 0.63 eV at 300 K. The two states' parabolas cross 0.76 eV up, which is the classical barrier to capture without light. Any error in HSE06's gap passes into these energies. Stiff modes rule the phonons' mean energy, and far softer ones the atoms' motion, so that Huang–Rhys factor can't be trusted. The electron is taken from its band's edge, though by this method it first traps itself in this crystal, by 0.76 eV, which would lower the zero-phonon line by as much. In our tests in GaN, this method's emission peaks were 0.15 to 0.9 eV too low.", "The closed shell at a charge of +1 came out unstable beside a stable open one, from whose structure it wasn't started. So a lower form or spin of it may have been missed, and its energy and levels aren't settled.", "These numbers aren't settled, and are only for information. The charges that came out stable are +3, +2, 0 and −1. With the Fermi level at the valence-band top, the formation energy came out at 2.86 eV at a charge of +1. Counted from the valence-band top, the runs put the level (+2/0) at 1.22 eV.", "Its structure at a charge of +1 isn't described here, and may differ by bonds that are broken or made. Each charge's spin was chosen at a k-point that splits degenerate levels, and in PBEsol unless another came close there, so a higher one may be the true one. Only the nearest neighbours are listed, so longer bonds may be left out. In such a compound of Pb and Ti, HSE06's gap may be too wide as well as too narrow, and the levels' depths err with it. The edges' error also passes into the formation energies of charged states, and of those with a shallow or localised carrier."]}, "run_times": {"this_property": ["Our DFT code, r²SCAN single point (25 atoms, 32 k-points): 38 s on 4 vCPUs (Intel Xeon Platinum 8259CL).", "Our DFT code, HSE06 single point with band energies (25 atoms, 25 k-points, bands at 4 k-points): 3.2 min on 16 vCPUs (AMD EPYC).", "Our DFT code, r²SCAN single point with band energies (25 atoms, 50 k-points, bands at 4 k-points): 32 s on 4 vCPUs (Intel Xeon 6975P-C).", "Our DFT code, r²SCAN DFPT Γ-point phonons, permittivity and Born charges with their ground state (25 atoms, 32 k-points, further k-points of its own for the field's response): 6.8 min on 4 vCPUs (Intel Xeon 6975P-C).", "pydefect, finite-size charge corrections, 23 runs: 2 to 4 s each on 4 vCPUs, summing to 78 s.", "Its runs, timed or not, include those on the perfect crystal, and any on an element, but not those behind its hull of competing phases."]}}